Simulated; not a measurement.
{"property": "core-level binding energies and their shifts (XPS)", "surface": "bare Ir(111)", "species": "CF (carbon monofluoride), adsorbed whole. Its C is bonded to 3 Ir of the surface, in a hollow with an atom of the next layer beneath it.", "structure_from": "r²SCAN+rVV10 in our DFT code relaxed it, after a search with a learned potential. It's the lowest structure found in which the adsorbate stays whole, and its reactions, which may lead lower, weren't searched for. In that functional it lies at -5.48 eV from the clean slab and the free adsorbate.", "series": ["Core levels after adsorption of CFx on bare Ir(111), changing the number of F", "Core levels after adsorption of CF on the close-packed faces of bare metals, changing the metal"], "slab": "The slab was cut from the bulk crystal, with 4 atomic layers. The lowest 2 are held at the bulk's places. Here its cell has 64 Ir, C and F in all, on 1.02 nm², which makes 0.98 of the added species per nm².", "definition": "A binding energy is the energy that takes one electron out of that atom's core shell, with the other electrons relaxed and the nuclei held, as in the main line of an X-ray photoelectron spectrum (XPS). It counts from the Fermi level. For a shift from a gas, the clean face's work function is added. A shift is this line less the other, so that a positive one is a higher binding energy. Its initial-state part is the change in the depth of the shell's Kohn–Sham level without a hole, and its final-state part is the rest, which is negative where the hole is better screened. Satellites, multiplets and vibrations are left out.", "method": "Plane-wave PAW DFT in VASP 6.6.1, in r²SCAN, RPBE and PBEsol, all on that one structure, with a cutoff of 450 eV, real-space projectors, Gaussian smearing of 0.15 eV, a shifted 3×3 mesh, and the Coulomb kernel cut off across the vacuum. The PAW files are Ir, C and F. Each energy is the difference of two self-consistent total energies, with and without the hole (ΔSCF). The hole is spherical and has no spin, and the rest of the core is frozen. The runs have no spin. The electron goes to the Fermi level. Our own classical correction, for a charge and its mirror image with the calculated dipole, takes out the repulsion of the hole's periodic images. Charges are Bader's, from critic2, and count the hole's own. They're only a rough guide to a shift, since a hole makes its atom's basin swell, and the border between two atoms of one element moves easily. So a species' gain of Bader electrons overstates what the hole draws from the slab, most of all where its atom is bonded to the surface. A bond here is a distance within about 0.4 Å of the sum of two covalent radii.", "scale": "The calculation gives only differences, so each functional is made to match one measured line of each element, which no shift depends on: C 1s at 290.84 eV in CH4 gas (as given by Wang and Chong, 2025); F 1s at 694.31 eV in HF gas (as given by Beach, 1985); Ir 4f7/2 at 60.8 eV from the Fermi level in iridium (as given by the X-Ray Data Booklet).", "known_errors": "Our lab check was on faces of metals, clean and with atoms or small molecules. r²SCAN missed 19 measured shifts of the substrate's own top atoms by 0.07 eV on average, or 20% of their mean size (RPBE by 0.06 eV and PBEsol by 0.06 eV), and by 0.1 at most, and had the right sign in 15 of the 15 of 0.2 eV or more. It missed 34 binding energies by 0.20 eV on average, or 0.05% (RPBE by 0.26 eV and PBEsol by 0.27 eV), and by 0.7 at most. In a change of those from one species or surface to another it missed by 0.29 eV, or 23% of the changes' mean size. That met our own marks. It had no case like this one, with such a species on this sort of substrate, so these values' errors may be larger. On the molecules by which we chose the PAW files, r²SCAN's shifts differed on average from those of all-electron PySCF, whose whole core relaxes, by 0.05 eV for C (1%; 10 molecules; 0.03 eV in the final-state part alone) and 0.03 eV for F (3%; 8 molecules; 0.01 eV in the final-state part alone). No all-electron calculation has tested the frozen core of Ir. In tests on Al, Cu or Ru, a line moved by 0.02 eV on average and 0.07 at most with the holes twice as far apart, at the same coverage (6 holes, in PBEsol); by 0.01 eV on average and 0.02 at most with a finer k-mesh (6 holes, in PBEsol); by 0.04 eV on average and 0.14 at most with a cutoff of 600 eV and exact projectors (6 holes, in r²SCAN). At the top of a tall species the holes' distance moved one by 0.11 eV. No thicker slab of a metal was tested. No shift of a surface species from a free molecule was checked against measurements, and such a one also has the error of the face's vacuum level. The lines are for this coverage, and include the field of the species in the other cells. In three PBEsol tests outside metals, a quarter of the coverage moved a line by 0.14 to 0.37 eV, or 14 to 27% of the species' change to the vacuum level. A line also depends on its structure: bonds 0.02 Å shorter moved one molecule's Hf 4f by 0.22 eV.", "substrate": {"about": "Its own lines are of a hole in a supercell of 64 atoms of the bulk crystal, at the slab's calculated lattice. The scales' crystals have lattices of their own, so even a pure metal's line can differ a little from the one that sets its scale.", "binding_energy_eV": {"Ir 4f7/2": {"r²SCAN": 60.81, "RPBE": 60.81, "PBEsol": 60.81}}, "clean_face's_work_function_eV": {"r²SCAN": 5.56, "RPBE": 5.35, "PBEsol": 5.64}, "work_function_with_the_species_in_r²SCAN_eV": 5.65}, "lines": [{"line": "C 1s", "atom": "C1", "which_is": "C in CF, bonded to F, and to 3 Ir of the surface", "atoms_like_it_with_itself": 1, "bond_lengths_ang": {"F": [1.32], "surface Ir": [2.0, 2.0, 2.01]}, "height_over_the_clean_face's_outermost_heavy_atom_ang": 1.3, "binding_energy_eV": {"r²SCAN": 285.66, "RPBE": 285.67, "PBEsol": 285.87}, "shifts": [{"from": "free CH4's C bonded to 4 H", "eV": {"r²SCAN": 0.38, "RPBE": 0.18, "PBEsol": 0.67}, "initial-state_part_in_r²SCAN_eV": 5.29, "final-state_part_in_r²SCAN_eV": -4.91}], "in_r²SCAN": {"bader_charge_without_and_with_the_hole_e": [0.33, -0.23], "species'_gain_of_bader_electrons_with_the_hole": 1.27, "correction_for_the_hole's_images_already_included_eV": 0.0}}, {"line": "F 1s", "atom": "F2", "which_is": "F in CF, bonded to C", "atoms_like_it_with_itself": 1, "bond_lengths_ang": {"C": [1.32]}, "height_over_the_clean_face's_outermost_heavy_atom_ang": 2.6, "binding_energy_eV": {"r²SCAN": 685.67, "RPBE": 685.72, "PBEsol": 685.76}, "shifts": [{"from": "free HF's F bonded to H", "eV": {"r²SCAN": -3.08, "RPBE": -3.24, "PBEsol": -2.91}, "initial-state_part_in_r²SCAN_eV": 1.98, "final-state_part_in_r²SCAN_eV": -5.06}], "in_r²SCAN": {"bader_charge_without_and_with_the_hole_e": [-0.65, 0.01], "species'_gain_of_bader_electrons_with_the_hole": 0.77, "correction_for_the_hole's_images_already_included_eV": -0.03}}, {"line": "Ir 4f7/2", "atom": "Ir3", "which_is": "surface Ir bonded to 9 Ir, and to C of the species", "atoms_like_it_with_itself": 3, "bond_lengths_ang": {"Ir": "2.66 to 2.81", "species C": [2.0]}, "height_over_the_clean_face's_outermost_heavy_atom_ang": 0.1, "binding_energy_eV": {"r²SCAN": 60.55, "RPBE": 60.55, "PBEsol": 60.55}, "shifts": [{"from": "the substrate's own line", "eV": {"r²SCAN": -0.26, "RPBE": -0.26, "PBEsol": -0.26}, "initial-state_part_in_r²SCAN_eV": -0.35, "final-state_part_in_r²SCAN_eV": 0.09}], "in_r²SCAN": {"bader_charge_without_and_with_the_hole_e": [0.05, -0.11], "correction_for_the_hole's_images_already_included_eV": 0.0}}], "agreement_of_the_functionals": {"shifts_whose_sign_they_agree_on": 3, "shifts_whose_sign_they_disagree_on": 0, "their_mean_span": "0.27 eV, or 22% of the shifts' mean size"}, "clean_face's_top_atoms'_binding_energies_in_r²SCAN_eV": ["Ir bonded to 9 Ir, 0.0 Å deep: 60.34", "Ir bonded to 12 Ir, 2.2 Å deep: 60.96"], "structure": {"about": "In Å, with z along the outward normal. The atoms with lines are numbered, and the rest of the species and the slab's nearest atoms follow.", "cell_ang": [[10.844, 0.0, 0.0], [-5.422, 9.391, 0.0], [0.0, 0.0, 20.0]], "atoms": ["C1 0.00 0.00 0.00", "F2 0.00 0.00 1.32", "Ir3 0.00 1.62 -1.18", "Ir -1.40 -0.81 -1.18", "Ir 1.41 -0.81 -1.18", "Ir -1.35 3.92 -1.27", "Ir 1.35 3.91 -1.27", "Ir -1.35 2.34 -3.44", "Ir 1.36 2.33 -3.44", "Ir 2.75 1.58 -1.27", "Ir -2.76 1.59 -1.27", "Ir 0.00 0.00 -3.45", "Ir 0.00 -3.17 -1.27"]}, "run_times": ["the ground state of a slab in VASP, in PBEsol and then RPBE and then r²SCAN (66 atoms): 1,228 s on 16 vCPUs (AMD EPYC).", "a core hole of a slab in VASP, in PBEsol and then RPBE and then r²SCAN, 3 runs (66 atoms): 1,425 to 1,888 s each on 16 vCPUs (AMD EPYC)."]}